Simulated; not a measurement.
{"material": "AuIn₂ on ZnO(000-1)", "family": "contacts to zinc oxide and gallium oxide", "design": {"semiconductor": "ZnO", "face": "(000-1)", "contact": "AuIn2"}, "name": "AuIn₂ on ZnO(000-1)", "semiconductor": "ZnO", "semiconductor_face": "(000-1)", "contact": "AuIn2", "contact_structure": "relaxed from COD 9009001", "contact_space_group": "Fm-3m", "spin": "none, so any magnetic order is left out", "terminating_element": null, "segregated_element": null, "method": "Periodic cells of alternating semiconductor and contact, each with two interfaces and its own orientation of the contact, which takes the strain. The learned potential PET-MAD chose each cell's endings and arrangement. Our DFT code then relaxed all but the semiconductor's middle in r²SCAN (PAW, 480 eV). A barrier joins r²SCAN's Fermi level to the bulk's HSE06 band edges through the electrostatic potential in that middle, with spin–orbit coupling in the valence edge. It is the named face's, and the interface energy is the mean of that face's and the opposite one's. The interface energy is against the bulk semiconductor and the strained contact, whose strain energy is the learned potential's, at the chemical potentials given, which are in the middle of any range that is left free, and against the pure element for any added atoms. That with no reservoir has each cell at the potentials that favour it least, of those that the two crystals allow. A relaxation has settled once its forces are under 0.12 eV/Å and the next step promises under 0.03 eV, or once they are under 0.35 eV/Å and two steps have gained under 0.03 eV.", "check_against_measurements": {"summary": "This method failed its comparison with measurements on such contacts. Against published electron barriers of 28 contacts on ZnO and β-Ga₂O₃, it was 0.57 eV off (root mean square), and 0.28 eV too low on average. The difference between two contacts was 0.75 eV off, which is worse than the 0.25 eV of predicting none, as it makes barriers vary with the metal far more than measured ones do. Compounds and interface energies are unchecked. That comparison came before the search was made to favour stoichiometric faces, and a rerun of most of its cases was still worse than predicting none. The calculated gaps of ZnO and β-Ga₂O₃ are only 2.50 and 4.19 eV, against a measured 3.35 (as quoted in Allen's thesis, University of Canterbury, 2008) and 4.88 (as quoted by Mock et al., Physical Review B 96, 245205, 2017), so hole barriers are probably too low. So these values are this method's, and aren't known to be a real contact's.", "properties": {}}, "notes": ["with one cell, the barrier is that of the arrangement found, and another search could give a different one", "on this polar face the barrier is rough, as the potential's slope in the semiconductor's middle is followed in a straight line to the face", "every interface is clean and at 0 K; the search lets the outer 3 to 4 Å of each crystal mix, which for a reactive metal can take up most or all of the contact, as that may be only 11 Å thick", "the search is short and can miss the lowest arrangement, and the barriers have no image lowering or band bending", "the k-mesh is shifted to leave out the zone's centre, so states at a band's very edge aren't sampled; a negative barrier means that the Fermi level lies in the band, and its size is rough", "VASP supplied the band edges' small steps from the k-mesh to the true extrema, and the spin–orbit shift", "in choosing the cells, any more or less O than a stoichiometric face has was priced at whichever end of the semiconductor's range of chemical potentials favours it least", "the search could add or remove outer atoms, so the element that meets the contact needn't be the one that usually ends this face"], "electron_barrier_eV": 0.43, "hole_barrier_eV": 2.07, "hse06_band_gap_eV": 2.5, "interface_energy_J_per_m2": 0.79, "interface_energy_with_no_reservoir_J_per_m2": 1.02, "values_are": "means over the cells", "cells_without_a_result": 0, "barrier_standard_error_eV": 0.27, "barrier_standard_error_is": "from the 0.27 eV by which such a contact's cells usually scatter", "chemical_potentials_against_the_elements_eV": {"Zn": -1.64, "O": -1.64, "Au": -0.47, "In": -0.23}, "cells": [{"contact_face": "(111)", "contact_strains_percent": [6.5, 6.5], "area_angstrom2": 63.6, "formula": "Au12In23O63Zn62", "electron_barrier_eV": 0.43, "hole_barrier_eV": 2.07, "interface_energy_J_per_m2": 0.79, "rough_electron_barrier_at_the_opposite_face_eV": -0.09, "k_mesh": [4, 4, 1], "largest_force_eV_per_angstrom": 0.05, "relaxation_settled": true, "thickest_mixed_layer_angstrom": 0.0, "contact_atoms": 35, "contact_atoms_over_3.6_angstrom_from_the_semiconductors": 20, "structure_from_the_learned_potential": {"lattice_angstrom": [[6.478, 5.61, 0.0], [-8.097, 2.805, 0.0], [1.077, -3.549, 36.692]], "species": ["In", "In", "In", "Au", "Au", "Au", "In", "In", "In", "Zn", "Zn", "O", "O", "Zn", "O", "O", "Zn", "O", "Zn", "O", "O", "Zn", "Zn", "Zn", "O", "Zn", "O", "Zn", "O", "Zn", "O", "O", "O", "O", "Zn", "Zn", "Zn", "Zn", "Zn", "Zn", "Zn", "Zn", "Zn", "O", "O", "O", "O", "O", "O", "O", "Zn", "Zn", "Zn", "Zn", "Zn", "Zn", "Zn", "O", "O", "O", "O", "O", "O", "O", "Zn", "Zn", "Zn", "Zn", "Zn", "Zn", "Zn", "O", "O", "O", "O", "O", "O", "O", "Zn", "Zn", "Zn", "Zn", "Zn", "Zn", "Zn", "O", "O", "O", "O", "O", "O", "O", "Zn", "Zn", "Zn", "Zn", "Zn", "Zn", "Zn", "O", "O", "O", "O", "O", "O", "O", "Zn", "Zn", "Zn", "Zn", "Zn", "Zn", "Zn", "O", "O", "O", "O", "O", "O", "O", "Zn", "Zn", "Zn", "Zn", "Zn", "Zn", "Zn", "O", "O", "O", "O", "O", "O", "O", "In", "In", "In", "In", "In", "Au", "Au", "Au", "In", "In", "In", "Au", "Au", "Au", "In", "In", "In", "In", "In", "In", "Au", "Au", "Au", "In", "In", "In"], "cartesian_positions_angstrom": [[-4.505, 2.578, -13.799], [4.795, 5.48, -14.046], [0.349, 4.698, -13.951], [2.801, 3.622, -13.125], [-0.65, 7.191, -13.102], [-1.664, 2.649, -13.47], [-2.745, 5.199, -13.193], [-7.16, 4.376, -13.207], [3.258, 5.569, -11.201], [-0.086, 5.696, -10.895], [1.651, 2.893, -10.738], [-6.479, 3.804, -10.114], [-3.234, 3.69, -10.122], [-1.569, 2.835, -10.882], [1.614, 6.537, -10.192], [0.005, 3.833, -10.186], [-4.895, 2.821, -10.7], [3.233, 3.782, -9.94], [-3.29, 5.598, -10.464], [-1.657, 6.547, -10.007], [-1.557, 0.93, -10.208], [-8.026, 2.743, -10.816], [-0.004, 3.768, -8.175], [1.63, 6.53, -8.162], [-4.873, 2.796, -7.552], [3.229, 3.77, -7.968], [-3.235, 5.586, -7.496], [-1.61, 0.935, -8.187], [-0.009, 0.023, -7.512], [-1.606, 6.555, -8.027], [1.588, 2.821, -7.502], [-1.595, 2.799, -7.551], [0.027, 5.616, -7.514], [3.255, 5.662, -7.504], [-3.23, 3.711, -8.092], [-6.491, 3.765, -8.102], [-4.863, 2.802, -5.543], [-3.237, 5.6, -5.493], [-1.612, 2.803, -5.547], [0.009, 5.609, -5.518], [-0.002, 0.01, -5.516], [1.604, 2.809, -5.506], [3.244, 5.633, -5.508], [-6.471, 3.741, -4.92], [3.236, 3.75, -4.926], [-3.239, 3.725, -4.926], [-1.616, 6.55, -4.921], [-1.613, 0.946, -4.912], [-0.01, 3.746, -4.913], [1.619, 6.553, -4.915], [-6.478, 3.74, -2.929], [3.239, 3.74, -2.929], [-3.239, 3.74, -2.929], [-1.619, 6.545, -2.929], [-1.619, 0.935, -2.929], [0.0, 3.74, -2.929], [1.619, 6.545, -2.929], [-4.858, 2.805, -2.296], [-3.239, 5.61, -2.296], [-1.619, 2.805, -2.296], [0.0, 5.61, -2.296], [0.0, 0.0, -2.296], [1.619, 2.805, -2.296], [3.239, 5.61, -2.296], [-4.858, 2.805, -0.316], [-3.239, 5.61, -0.316], [-1.619, 2.805, -0.316], [0.0, 5.61, -0.316], [0.0, 0.0, -0.316], [1.619, 2.805, -0.316], [3.239, 5.61, -0.316], [-6.478, 3.74, 0.316], [3.239, 3.74, 0.316], [-3.239, 3.74, 0.316], [-1.619, 6.545, 0.316], [-1.619, 0.935, 0.316], [0.0, 3.74, 0.316], [1.619, 6.545, 0.316], [-6.478, 3.74, 2.296], [3.239, 3.74, 2.296], [-3.239, 3.74, 2.296], [-1.619, 6.545, 2.296], [-1.619, 0.935, 2.296], [0.0, 3.74, 2.296], [1.619, 6.545, 2.296], [-4.858, 2.805, 2.929], [-3.239, 5.61, 2.929], [-1.619, 2.805, 2.929], [0.0, 5.61, 2.929], [0.0, 0.0, 2.929], [1.619, 2.805, 2.929], [3.239, 5.61, 2.929], [-4.861, 2.798, 4.897], [-3.242, 5.608, 4.901], [-1.623, 2.8, 4.902], [-0.001, 5.605, 4.904], [0.0, -0.002, 4.904], [1.62, 2.795, 4.902], [3.235, 5.606, 4.895], [-6.474, 3.732, 5.549], [3.236, 3.742, 5.54], [-3.245, 3.737, 5.536], [-1.622, 6.542, 5.535], [-1.625, 0.929, 5.539], [0.0, 3.732, 5.532], [1.621, 6.542, 5.547], [-3.254, 3.734, 7.5], [1.626, 6.54, 7.513], [3.232, 3.75, 7.506], [-1.638, 0.918, 7.505], [-6.458, 3.72, 7.52], [0.005, 3.721, 7.501], [-1.627, 6.541, 7.504], [0.001, 5.602, 8.112], [-1.632, 2.795, 8.118], [-0.004, 0.005, 8.131], [1.63, 2.791, 8.137], [-3.253, 5.603, 8.135], [-4.844, 2.787, 8.203], [3.23, 5.606, 8.205], [-0.039, 5.582, 10.07], [-1.611, 2.798, 10.071], [1.63, 2.793, 10.104], [-1.629, 8.412, 10.092], [-3.257, 5.62, 10.095], [-4.805, 2.759, 10.178], [3.195, 5.607, 10.181], [-1.637, 6.551, 10.656], [0.007, 3.715, 10.654], [-1.643, 0.94, 10.775], [-6.45, 3.712, 10.734], [3.231, 3.731, 10.81], [-3.2, 3.751, 10.809], [1.56, 6.509, 10.867], [-1.38, 1.087, 12.946], [0.89, 6.174, 12.966], [-6.447, 3.658, 12.915], [3.258, 3.605, 13.027], [-2.596, 4.098, 12.914], [0.229, 3.425, 13.009], [-1.853, 6.846, 12.998], [3.079, 5.97, 14.597], [-2.38, 7.082, 15.62], [0.667, 3.42, 15.66], [-4.388, 2.917, 15.076], [-1.314, 1.405, 16.46], [0.289, 6.2, 16.439], [-4.694, 5.462, 16.415], [-2.055, 4.23, 17.008], [-6.74, 3.396, 17.085], [2.898, 5.344, 17.308], [-1.448, 1.668, 19.213], [0.2, 6.281, 19.201], [-4.698, 5.323, 19.212], [-2.052, 4.45, 19.831], [-6.77, 3.531, 19.902], [2.874, 5.262, 20.1], [-2.47, 7.291, 20.47], [0.618, 3.532, 20.709], [-4.112, 2.438, 20.771]]}, "structure_relaxed_in_r2scan": {"lattice_angstrom": [[6.478, 5.61, 0.0], [-8.097, 2.805, 0.0], [1.251, -4.081, 36.883]], "species": ["In", "In", "In", "Au", "Au", "Au", "In", "In", "In", "Zn", "Zn", "O", "O", "Zn", "O", "O", "Zn", "O", "Zn", "O", "O", "Zn", "Zn", "Zn", "O", "Zn", "O", "Zn", "O", "Zn", "O", "O", "O", "O", "Zn", "Zn", "Zn", "Zn", "Zn", "Zn", "Zn", "Zn", "Zn", "O", "O", "O", "O", "O", "O", "O", "Zn", "Zn", "Zn", "Zn", "Zn", "Zn", "Zn", "O", "O", "O", "O", "O", "O", "O", "Zn", "Zn", "Zn", "Zn", "Zn", "Zn", "Zn", "O", "O", "O", "O", "O", "O", "O", "Zn", "Zn", "Zn", "Zn", "Zn", "Zn", "Zn", "O", "O", "O", "O", "O", "O", "O", "Zn", "Zn", "Zn", "Zn", "Zn", "Zn", "Zn", "O", "O", "O", "O", "O", "O", "O", "Zn", "Zn", "Zn", "Zn", "Zn", "Zn", "Zn", "O", "O", "O", "O", "O", "O", "O", "Zn", "Zn", "Zn", "Zn", "Zn", "Zn", "Zn", "O", "O", "O", "O", "O", "O", "O", "In", "In", "In", "In", "In", "Au", "Au", "Au", "In", "In", "In", "Au", "Au", "Au", "In", "In", "In", "In", "In", "In", "Au", "Au", "Au", "In", "In", "In"], "cartesian_positions_angstrom": [[-4.662, 3.013, -14.126], [4.646, 5.515, -14.261], [0.315, 4.764, -14.161], [2.718, 3.555, -13.191], [-0.498, 7.265, -13.104], [-1.91, 2.679, -13.492], [-2.626, 5.394, -13.178], [-7.476, 4.438, -13.059], [3.29, 5.506, -11.227], [-0.073, 5.681, -10.927], [1.683, 2.853, -10.774], [-6.431, 3.774, -10.082], [-3.225, 3.63, -10.116], [-1.563, 2.78, -10.912], [1.645, 6.489, -10.208], [0.011, 3.804, -10.216], [-4.884, 2.767, -10.701], [3.256, 3.727, -9.951], [-3.259, 5.543, -10.48], [-1.638, 6.514, -10.001], [-1.539, 0.874, -10.206], [-7.98, 2.706, -10.818], [0.006, 3.746, -8.221], [1.645, 6.499, -8.193], [-4.859, 2.759, -7.53], [3.24, 3.746, -7.997], [-3.226, 5.556, -7.485], [-1.596, 0.905, -8.216], [0.006, -0.0, -7.495], [-1.594, 6.531, -8.041], [1.593, 2.807, -7.49], [-1.578, 2.772, -7.549], [0.042, 5.585, -7.509], [3.268, 5.638, -7.494], [-3.221, 3.678, -8.11], [-6.472, 3.746, -8.102], [-4.854, 2.786, -5.543], [-3.231, 5.586, -5.501], [-1.603, 2.792, -5.564], [0.018, 5.596, -5.532], [0.004, 0.001, -5.52], [1.608, 2.802, -5.515], [3.252, 5.623, -5.519], [-6.463, 3.733, -4.908], [3.243, 3.738, -4.914], [-3.229, 3.711, -4.914], [-1.608, 6.536, -4.912], [-1.607, 0.937, -4.9], [-0.007, 3.734, -4.9], [1.624, 6.537, -4.901], [-6.478, 3.74, -2.929], [3.239, 3.74, -2.929], [-3.239, 3.74, -2.929], [-1.619, 6.545, -2.929], [-1.619, 0.935, -2.929], [0.0, 3.74, -2.929], [1.619, 6.545, -2.929], [-4.858, 2.805, -2.296], [-3.239, 5.61, -2.296], [-1.619, 2.805, -2.296], [0.0, 5.61, -2.296], [0.0, 0.0, -2.296], [1.619, 2.805, -2.296], [3.239, 5.61, -2.296], [-4.858, 2.805, -0.316], [-3.239, 5.61, -0.316], [-1.619, 2.805, -0.316], [0.0, 5.61, -0.316], [0.0, 0.0, -0.316], [1.619, 2.805, -0.316], [3.239, 5.61, -0.316], [-6.478, 3.74, 0.316], [3.239, 3.74, 0.316], [-3.239, 3.74, 0.316], [-1.619, 6.545, 0.316], [-1.619, 0.935, 0.316], [0.0, 3.74, 0.316], [1.619, 6.545, 0.316], [-6.478, 3.74, 2.296], [3.239, 3.74, 2.296], [-3.239, 3.74, 2.296], [-1.619, 6.545, 2.296], [-1.619, 0.935, 2.296], [0.0, 3.74, 2.296], [1.619, 6.545, 2.296], [-4.858, 2.805, 2.929], [-3.239, 5.61, 2.929], [-1.619, 2.805, 2.929], [0.0, 5.61, 2.929], [0.0, 0.0, 2.929], [1.619, 2.805, 2.929], [3.239, 5.61, 2.929], [-4.856, 2.803, 4.902], [-3.237, 5.615, 4.908], [-1.618, 2.806, 4.912], [0.004, 5.61, 4.916], [0.005, 0.003, 4.913], [1.624, 2.799, 4.909], [3.238, 5.613, 4.901], [-6.468, 3.736, 5.54], [3.239, 3.747, 5.528], [-3.242, 3.743, 5.523], [-1.619, 6.547, 5.527], [-1.622, 0.932, 5.527], [0.006, 3.736, 5.522], [1.628, 6.55, 5.537], [-3.253, 3.748, 7.498], [1.639, 6.556, 7.517], [3.237, 3.762, 7.504], [-1.635, 0.924, 7.506], [-6.444, 3.728, 7.524], [0.02, 3.727, 7.507], [-1.625, 6.549, 7.513], [0.012, 5.613, 8.073], [-1.628, 2.806, 8.082], [0.004, 0.018, 8.102], [1.644, 2.797, 8.127], [-3.254, 5.613, 8.12], [-4.834, 2.798, 8.199], [3.236, 5.611, 8.196], [-0.023, 5.604, 10.047], [-1.604, 2.822, 10.042], [1.653, 2.81, 10.111], [-1.614, 8.424, 10.076], [-3.258, 5.638, 10.098], [-4.787, 2.786, 10.195], [3.205, 5.613, 10.189], [-1.625, 6.558, 10.592], [0.018, 3.736, 10.589], [-1.628, 0.962, 10.721], [-6.442, 3.729, 10.721], [3.245, 3.744, 10.837], [-3.176, 3.774, 10.802], [1.571, 6.525, 10.835], [-1.37, 1.167, 12.898], [0.853, 6.228, 12.949], [-6.524, 3.615, 12.916], [3.232, 3.745, 13.092], [-2.46, 4.132, 12.898], [0.327, 3.46, 12.978], [-1.916, 6.901, 12.993], [3.069, 6.205, 14.558], [-2.427, 7.135, 15.644], [0.612, 3.414, 15.67], [-4.414, 3.12, 14.986], [-1.298, 1.421, 16.436], [0.075, 6.117, 16.538], [-4.764, 5.605, 16.332], [-2.129, 4.204, 16.992], [-6.71, 3.373, 17.063], [2.77, 5.511, 17.233], [-1.4, 1.554, 19.207], [0.167, 6.129, 19.313], [-4.698, 5.275, 19.124], [-2.104, 4.314, 19.791], [-6.764, 3.515, 19.901], [2.897, 5.228, 20.014], [-2.447, 7.225, 20.644], [0.601, 3.427, 20.887], [-4.137, 2.332, 20.867]]}}], "notes_on_the_results": {"notes": ["the search could add or remove atoms at the chemical potentials given, as if from a reservoir, and the interface energy includes what that gained; had the two crystals been their only source, with pure elements left over, the same cells would give 1.02 J/m², or less if those elements reacted in turn"]}, "run_times": ["structure search with the learned potential PET-MAD (160 atoms): 603 s on 16 vCPUs (Intel Xeon).", "r²SCAN relaxation in our DFT code (160 atoms): 261 s on 16 vCPUs (AMD EPYC).", "r²SCAN single point in our DFT code (160 atoms): 905 s on 16 vCPUs (AMD EPYC)."]}